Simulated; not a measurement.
{"formula": "MgPd4Sn5", "space_group": "C2/m", "property": "orbital make-up of the electronic states", "method": {"name": "r²SCAN, with Löwdin's projections of the states", "program": "our DFT code", "known_error": "In our tests on 61 crystals, our DFT code and VASP agreed within 0.05 eV on a centre and 1 point on a share nine times in ten, but another choice of orbitals often changes a share by 10 to 60% of itself, and typically moves a centre by 0.1 eV, or by 0.3 for an early metal's d and 0.7 for a metal's p."}, "notes": ["Our DFT code projects the states on free atoms' orbitals, made orthogonal by Löwdin's method, and our own script averages over energy, so counts and shares are approximate.", "A shell's centre is the mean energy of the middle 80% of its filled states, over all its element's atoms, and its marks are the means around their 10% and 90% points. Its count includes its share of the bonds, so a formally empty shell has one too.", "Energies are from the Fermi level, and states are counted down to −12 eV, or −17 for Sn 5s and Sn 5p. A shell may have gaps between its marks, so its centre is a mean and needn't be a level. Weight in a distant band can pull a mark far out, and the centre too.", "Densities of states are of both spins, and are converged to about 5%, except beside narrow peaks and in dips. Those at the Fermi level are averaged over about 0.1 eV, so beside a steep edge they take in its tail.", "The rest of the states lies in shells that aren't named, such as most elements' outer s, or in no orbital, as between the atoms. Most metals' empty p shells aren't projected on, so their neighbours' counts and shares take in part of that weight.", "These states are calculated without spin–orbit coupling, which would split Sn 5p."], "structure": {"cell": {"a": 13.605, "b": 4.513, "c": 6.665, "beta": 91.83}, "sites": [["Mg", "2a", 0, 0, 0], ["Pd", "4i", 0.1627, 0, 0.7568], ["Pd", "4i", 0.4995, 0, 0.2351], ["Sn", "2c", 0, 0, 0.5], ["Sn", "4i", 0.332, 0, 0.5109], ["Sn", "4i", 0.3329, 0, 0.9888]], "relaxed_in": "r²SCAN", "starting_structure": "a calculated one from the Alexandria database"}, "values": {"filled_shells": {"Pd 4d": {"electrons_per_atom": 9.4, "centre_eV": -3.7, "lower_mark_eV": -5.2, "upper_mark_eV": -2.2}, "Sn 5s": {"electrons_per_atom": 1.5, "centre_eV": -7.63, "lower_mark_eV": -10.2, "upper_mark_eV": -1.6}, "Sn 5p": {"electrons_per_atom": 2.6, "centre_eV": -3.73, "lower_mark_eV": -7.6, "upper_mark_eV": -0.8}}, "states_at_the_fermi_level_per_eV_per_atom": 0.35, "mean_states_per_eV_per_atom_in_ranges_from_the_fermi_level": {"−1.5 to 0 eV": 0.35, "−0.3 to 0 eV": 0.35, "0 to 0.3 eV": 0.31, "0 to 1.5 eV": 0.38}, "shares_at_the_fermi_level_percent": {"Sn 5p": 49, "Pd 4d": 22, "Sn 5s": 19, "the rest": 10}, "states_at_the_fermi_level_per_eV_per_atom_of_its_element": {"Pd 4d": 0.19, "Sn 5s": 0.13, "Sn 5p": 0.35}}, "ground_state": {"method": "r²SCAN", "program": "our DFT code", "energy_above_hull_meV_per_atom": 64, "magnetic_order": "none"}, "notes_on_the_results": {"notes": ["Within 1.5 eV of the Fermi level the density of states, per eV and atom and averaged over about 0.1 eV, is highest (0.54) at the lower end of that range. Within 1.5 eV of the Fermi level it is lowest (0.24) at −0.65 eV."]}, "run_times": {"this_property": ["Our DFT code, r²SCAN single point with density of states (10 atoms, 384 k-points, 2,250-point k-mesh for the density of states): 63 s on 16 vCPUs (AMD EPYC)."]}}